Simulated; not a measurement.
{"formula": "CsIn2NpI6", "space_group": "R3", "property": "Bader charges", "method": {"name": "r²SCAN+U (U = 1 eV on Np), with Bader's analysis of the density", "program": "our DFT code", "known_error": "In our tests on over 100 crystals, our DFT code's and VASP's mean charges of an element differed by 0.01 e in the median, and by about 0.3 e at most, in perchlorates, where our DFT code's match a calculation with all the electrons."}, "notes": ["A Bader charge is not an oxidation state: in a salt it's usually smaller, and in an alloy it also counts how the atoms share the space.", "Our own script averages the atoms' charges, and gives any maximum of the density on a bond between two like atoms of a non-metal or metalloid to those atoms.", "The values leave out spin–orbit coupling.", "The remaining notes are on the crystal's structure and ground state.", "The ground state's moments on neptunium are the spins alone, without the orbital moments that spin–orbit coupling brings. The real moments on neptunium, and their order, may be quite different, or they may vanish.", "r²SCAN+U can choose the wrong magnetic order, or give one to a crystal that really has none."], "caution": "The crystal's structure or ground state is in some doubt; see the notes after the results.", "values": {"mean_charges_e": {"Cs": 0.85, "In": 0.66, "Np": 1.85, "I": -0.67}, "mean_basin_volumes_Å3": {"Cs": 42.2, "In": 33.9, "Np": 24.2, "I": 55.9}}, "structure": {"cell": {"a": 8.704, "c": 23.359}, "sites": [["Cs", "3a", 0, 0, 0], ["In", "3a", 0, 0, 0.1934], ["In", "3a", 0, 0, 0.7097], ["Np", "3a", 0, 0, 0.5187], ["I", "9b", 0.0415, 0.3615, 0.1113], ["I", "9b", 0.0863, 0.725, 0.2722]], "relaxed_in": "r²SCAN+U (U = 1 eV on Np)", "starting_structure": "a calculated one from the Alexandria database"}, "ground_state": {"method": "r²SCAN+U", "program": "our DFT code", "energy_above_hull_meV_per_atom": 40, "magnetic_order": "ferromagnetic", "kind_of_order_is_decided_in_this_method": false}, "notes_on_the_results": {"notes": ["The basins leave out 8% of the cell, where the density is under 0.001 electrons per bohr³.", "The remaining notes are on the crystal's structure and ground state.", "The magnetic order is undecided, since the lowest states are too close to rank with confidence. The spins lie 8.7 Å or more apart and hardly couple, so they would be paramagnetic at all but the lowest temperatures."]}, "run_times": {"this_property": ["Our DFT code, r²SCAN+U single point with Bader charges (10 atoms, 128 k-points, spin-polarised): 1.9 min on 16 vCPUs (Intel Xeon)."]}}